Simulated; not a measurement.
{"title": "On GaN(0001), with three F for every four top Ga atoms, one Ga atom takes 2 CH₃ in exchange for the surface's halide", "sort": "ligand exchange", "process": "A model of a step in thermal atomic layer etching. Materials and reagents are varied systematically, so this pair needn't be a known or workable etch.", "surface": "GaN(0001), with three F for every four top Ga atoms. The reacting atom is one of the top Ga atoms, chosen for its bonds to F. It starts with 3 N and 3 F as neighbours, of which no F is terminal.", "notation": "Each energy is that of its equation's right side less the left, so it's negative where energy is released. What isn't in square brackets is a gas.", "series": [{"series": "On fluorides and fluorinated surfaces, a metal atom takes 2 CH₃ in exchange for the surface's halide", "what_changes": "the surface", "here": "GaN(0001), with three F for every four top Ga atoms"}, {"series": "On GaN(0001), with three F for every four top Ga atoms, one Ga atom takes 2 of an anionic ligand in exchange for the surface's halide", "what_changes": "the ligand", "here": "CH₃"}, {"series": "On GaN(0001), with three F for every four top Ga atoms, one Ga atom takes one CH₃ after another", "what_changes": "their number", "here": 2}], "method": {"slab": "The slab was cut from the bulk crystal, with 4 bilayers, and H on three in four of the back's N atoms, which fills its bands. The lowest 2 bilayers and those H are held. A search with a learned potential then led to a lower form of its top, which DFT confirmed and relaxed. For this record DFT relaxed all but the 76 held atoms of the slab's 152 (Ga₆₄N₆₄H₁₂F₁₂), in a periodic cell of 12.71 by 12.71 Å at 120° (1.40 nm²) that is 30 Å high.", "dft": "Plane-wave PAW DFT in our DFT code, with a cutoff of 570 eV (around which the plane waves fade out), the Γ point alone, Gaussian smearing of 0.02 eV and a dipole correction. Each gas is one molecule in a box, at the same cutoff. Structures were converged on r²SCAN+rVV10's own forces, to 0.03 eV/Å unless a doubt says otherwise, by our optimiser, in which a learned potential only chooses the next point. Each energy is then a single point with a search for lower electronic states, magnetic ones included. The values in HSE06-D3(BJ), rev-vdW-DF2, RPBE and ωB97M-V are such single points on r²SCAN+rVV10's structures, and not those methods' own minima or saddles. RPBE has no dispersion term, so can put a state that dispersion binds, as it does a large adsorbed molecule, far too high.", "search": "Each changed surface was searched with the potential PET-MAD-S 1.6, learned from r²SCAN without spin, with D3(BJ) added, in 288 to 624 relaxations from random starts, short hot dynamics, ligands placed anew and hops of anions. Only forms in which every ligand is whole and bonded to the reacting atom, and no other metal atom has moved by over 1.6 Å, were counted. Those counts include a deeper search, from new starts and with more moves of anions, for the surface with 2 CH₃ on its Ga atom and 2 F fewer. More starts were then made from these states' forms and their relatives' (with other ligands, or more or fewer, on this slab or a like one), and most were first relaxed and ranked with a second learned potential. Such a start led DFT to the given form of [the surface with 1 CH₃ on its Ga atom and 1 F fewer]. This record's counts and times leave out that ranking, and the starts that weren't kept. Molecules' shapes and spins were searched with the learned potential OrbMol-v2. DFT relaxed the lowest one or few of each, and its own lowest is given. A lower form may exist."}, "known_errors": ["This sort missed our check against the temperatures at which chlorosilanes and TiCl₄ begin to etch fluoride powders, which tests only an order. Over 17 cases, the energy of an atom's whole removal from one flat face in r²SCAN+rVV10 put 28 of 38 like pairs (74%) in the measured order, where the mark was 75% and chance gives 50%. Those cases rest on seven slabs, and no other ligand or sort of surface was tested.", "A search with twice the effort and another seed led DFT to a form of one of the changed surfaces over 0.1 eV lower in 11 of 46 repeated cases (by up to 1.33 eV). Those repeats were made without any deeper search. On halides, slabs with 1.5 to 2.1 times the atoms changed 12 cases' energies by 0.076 eV on average (2.1% of their mean size), and by at most 0.22. VASP, on the same structures and where it found the same total moments, changed 26 cases' energies by 0.035 eV on average (1.3% of their mean size), and by at most 0.18. A finer k-mesh changed 24 cases' energies by 0.007 eV on average (0.2% of their mean size), and by at most 0.08.", "With two or more ligands on the atom, one search alone can miss a far lower form. ", "Molecules and crystals passed our check of the changes between like cases, against measured or tabulated enthalpies, which include the vibrations that these energies lack. r²SCAN+rVV10's mean errors, with their shares of the enthalpies' mean size, were 0.17 eV (5%) for 19 sublimations of halides, 0.10 eV (9%) for 13 gaseous dimers and adducts, 0.31 eV (33%) for 9 gas reactions that each exchange two to four F for Cl (half of it from InF₃ alone) and 0.33 eV (35%) for 4 reactions that form gaseous acetylacetonates. In the first two groups its values mostly lie above the enthalpies. On r²SCAN+rVV10's structures the four shares were 4, 8, 50 and 52% in HSE06-D3(BJ); 11, 10, 39 and 46% in rev-vdW-DF2; 43, 42, 41 and 53% in RPBE; 4, 5, 35 and 24% in ωB97M-V.", "Energies are electronic ones, extrapolated to no smearing, with no zero-point, thermal or entropy terms and no spin–orbit coupling. They hold for this slab and coverage, and the slab's size wasn't varied for this case.", "These are differences between minima. No barrier was calculated, nor any decomposition of the ligands, and each gas is the one written molecule, though some would condense or form larger ones."], "doubts": ["The slab is undoped, so the field of the crystal's spontaneous polarisation isn't screened by carriers."], "values": [{"quantity": "energy to take up the last ligand from its acid", "definition": "[the surface with 1 CH₃ on its Ga atom and 1 F fewer] + CH₄ → [the surface with 2 CH₃ on its Ga atom and 2 F fewer] + HF", "eV": {"r²SCAN+rVV10": 3.64, "HSE06-D3(BJ)": 3.26, "rev-vdW-DF2": 3.52, "RPBE": 3.04, "ωB97M-V": 3.61}, "agreement": "The 4 methods with dispersion agree on the sign, and span 0.38 eV, or 10% of r²SCAN+rVV10's value. RPBE, without dispersion, has the same sign as r²SCAN+rVV10."}, {"quantity": "energy to take up the last ligand from another reagent", "definition": "[the surface with 1 CH₃ on its Ga atom and 1 F fewer] + Al(CH₃)₃ → [the surface with 2 CH₃ on its Ga atom and 2 F fewer] + AlF(CH₃)₂", "eV": {"r²SCAN+rVV10": 1.47, "HSE06-D3(BJ)": 1.22, "rev-vdW-DF2": 1.42, "RPBE": 0.98, "ωB97M-V": 1.5}, "agreement": "The 4 methods with dispersion agree on the sign, and span 0.28 eV, or 19% of r²SCAN+rVV10's value. RPBE, without dispersion, has the same sign as r²SCAN+rVV10."}], "notes": ["With 1 CH₃, 6 of the surface's own F have gone to new sites, and that state's energy includes this, on which the methods can differ much.", "In the search for the surface with 2 CH₃ on its Ga atom and 2 F fewer, the learned potential met a form 2.29 eV below its own lowest, in which a ligand was no longer bonded to the reacting atom, and which DFT didn't calculate. That form was passed over, so the state may be metastable.", "With 2 CH₃, the Ga atom has moved 4.7 Å from its site, and is already partly removed, with no bond left to the N of the crystal."], "states": {"about": "All of these are r²SCAN+rVV10's, unless a key names another method. An atom's number is its place in the cell, and a bonded neighbour is any atom within about 1.3 times the sum of the covalent radii. A slab's gap and edges are those of the whole thin slab at its k-points, surface states and underside included, so they aren't the material's own. The dipole is the whole cell's, and is positive where its positive end is on top. Numbers differ from state to state. Positions are those of the reacting atom, its ligands and their bonded neighbours, or of the atoms around a vacancy, with the vacuum along +z.", "each": [{"state": "the starting surface", "formula": "Ga₆₄N₆₄H₁₂F₁₂", "bonded_neighbours_Å": {"Ga127": "N107 1.98, N111 1.98, N100 1.99, F144 2.08, F147 2.12, F151 2.23"}, "bonds_that_tie_it_to_the_surface_Å": {"Ga127": [1.98, 1.98, 1.99, 2.08, 2.12, 2.23]}, "bader_charges_e": {"Ga127": 1.9}, "gap_eV": {"r²SCAN+rVV10": 2.46, "HSE06-D3(BJ)": 3.31}, "band_edges_from_the_vacuum_eV": {"r²SCAN+rVV10": {"highest_filled": -8.17, "lowest_empty": -5.71}, "HSE06-D3(BJ)": {"highest_filled": -8.77, "lowest_empty": -5.46}}, "dipole_e_Å": -3.0, "positions_Å": "N100 4.76 9.99 14.63; N107 3.06 7.34 14.71; N111 1.66 10.11 14.63; Ga127 3.17 9.15 15.49; F144 3.44 10.85 16.66; F147 4.53 8.06 16.69; F151 1.40 8.51 16.68"}, {"state": "the surface with 1 CH₃ on its Ga atom and 1 F fewer", "formula": "Ga₆₄CH₁₅N₆₄F₁₁", "other_starts_relaxed_by_dft_lie_higher_by_eV": [0.13, 0.13, 0.14, 0.14], "bonded_neighbours_Å": {"Ga127": "C152 1.95, N111 1.99, N107 2.00, N100 2.00"}, "bonds_that_tie_it_to_the_surface_Å": {"Ga127": [1.99, 2.0, 2.0]}, "ligands'_bonds_to_metal_atoms_Å": ["CH₃: C152–Ga127 1.95"], "rise_from_its_starting_place_Å": 0.09, "bader_charges_e": {"Ga127": 1.53, "C152": -0.44, "sum over the ligands": -0.33}, "gap_eV": {"r²SCAN+rVV10": 2.46, "HSE06-D3(BJ)": 3.25}, "dipole_e_Å": -2.98}, {"state": "the surface with 2 CH₃ on its Ga atom and 2 F fewer", "formula": "Ga₆₄C₂H₁₈N₆₄F₁₀", "other_starts_relaxed_by_dft_lie_higher_by_eV": [0.02, 0.14, 0.14, 0.17, 0.54], "bonded_neighbours_Å": {"Ga127": "C151 1.91, C155 1.96, F145 1.97, F144 1.99"}, "bonds_that_tie_it_to_the_surface_Å": {"Ga127": [1.97, 1.99]}, "ligands'_bonds_to_metal_atoms_Å": ["CH₃: C151–Ga127 1.91", "CH₃: C155–Ga120 2.52, C155–Ga127 1.96"], "rise_from_its_starting_place_Å": 2.85, "bader_charges_e": {"Ga127": 1.55, "C151": -0.41, "C155": -0.5, "sum over the ligands": -0.63}, "gap_eV": {"r²SCAN+rVV10": 1.58, "HSE06-D3(BJ)": 2.44}, "band_edges_from_the_vacuum_eV": {"r²SCAN+rVV10": {"highest_filled": -6.73, "lowest_empty": -5.16}, "HSE06-D3(BJ)": {"highest_filled": -7.37, "lowest_empty": -4.93}}, "dipole_e_Å": -2.61, "positions_Å": "Ga120 4.75 11.88 15.21; Ga127 6.52 10.81 18.33; F144 6.40 9.22 17.14; F145 7.79 11.72 17.13; C151 7.54 10.20 19.83; H152 8.55 10.00 19.47; H153 7.57 10.94 20.63; H154 7.11 9.27 20.22; C155 4.89 11.71 17.73; H156 4.27 10.99 17.16; H157 4.21 12.09 18.49; H158 5.22 12.63 17.21"}, {"state": "CH₄", "formula": "CH₄", "bonded_neighbours_Å": {"H1": "C2 1.09"}, "bader_charges_e": {"H1": -0.01, "C2": 0.02}}, {"state": "HF", "formula": "HF", "bonded_neighbours_Å": {"H1": "F2 0.92"}, "bader_charges_e": {"H1": 0.72, "F2": -0.72}}, {"state": "Al(CH₃)₃", "formula": "AlC₃H₉", "bonded_neighbours_Å": {"Al1": "C2 1.95, C10 1.95, C6 1.95"}, "bader_charges_e": {"Al1": 2.35, "C10": -0.75}}, {"state": "AlF(CH₃)₂", "formula": "AlC₂H₆F", "bonded_neighbours_Å": {"Al1": "F2 1.66, C3 1.94, C7 1.94"}, "bader_charges_e": {"Al1": 2.41, "F2": -0.89, "C7": -0.77}}]}, "run_times": ["r²SCAN+rVV10 relaxation in our DFT code, with the learned potential PET-MAD choosing the steps, 12 runs (152 to 158 atoms): 86 to 967 s each on 16 vCPUs (AMD EPYC, AMD EPYC 9755, Intel Xeon).", "r²SCAN+rVV10 single point in our DFT code, with a search for lower electronic states, 12 runs (152 to 158 atoms): 85 to 455 s each on 16 vCPUs (AMD EPYC, AMD EPYC 9755, Intel Xeon, Intel Xeon 6975P-C).", "search for low forms with the learned potential PET-MAD and D3(BJ), 4 runs (152 to 158 atoms): 2,321 to 4,835 s each on 16 vCPUs (AMD EPYC, Intel Xeon).", "rev-vdW-DF2 single point in our DFT code, with a search for lower electronic states, 3 runs (152 to 158 atoms): 147 to 192 s each on 16 vCPUs (AMD EPYC 9755, Intel Xeon).", "RPBE single point in our DFT code, with a search for lower electronic states, 3 runs (152 to 158 atoms): 93 to 164 s each on 16 vCPUs (AMD EPYC, AMD EPYC 9755, Intel Xeon).", "HSE06-D3(BJ) single point in our DFT code, with a search for lower electronic states (152 atoms): 371 s on 16 vCPUs (AMD EPYC).", "ωB97M-V single point in our DFT code, with a search for lower electronic states (152 atoms): 1,435 s on 16 vCPUs (Intel Xeon).", "HSE06-D3(BJ) single point in our DFT code, with a search for lower electronic states, 2 runs (155 to 158 atoms): 21 to 29 s each on one H100.", "ωB97M-V single point in our DFT code, with a search for lower electronic states, 2 runs (155 to 158 atoms): 45 to 53 s each on one H100.", "search for a molecule's low forms with the learned potential OrbMol-v2, 4 runs (2 to 13 atoms): 12 to 18 s each on 8 vCPUs (AMD EPYC).", "r²SCAN+rVV10 relaxation of a molecule in our DFT code, with the learned potential OrbMol-v2 choosing the steps, 4 runs (2 to 13 atoms): 12 to 28 s each on 16 vCPUs (AMD EPYC).", "r²SCAN+rVV10 single point of a molecule in our DFT code, with a search for lower electronic states, 4 runs (2 to 13 atoms): 32 to 50 s each on 8 vCPUs (AMD EPYC).", "rev-vdW-DF2 single point of a molecule in our DFT code, with a search for lower electronic states, 4 runs (2 to 13 atoms): 18 to 33 s each on 8 vCPUs (AMD EPYC).", "RPBE single point of a molecule in our DFT code, with a search for lower electronic states, 4 runs (2 to 13 atoms): 9 to 19 s each on 8 vCPUs (AMD EPYC).", "HSE06-D3(BJ) single point of a molecule in our DFT code, with a search for lower electronic states, 4 runs (2 to 13 atoms): 19 to 41 s each on 8 vCPUs (AMD EPYC).", "ωB97M-V single point of a molecule in our DFT code, with a search for lower electronic states, 2 runs (2 to 5 atoms): 66 to 72 s each on 8 vCPUs (AMD EPYC).", "a run of our DFT code that needed more memory, 2 runs (10 to 13 atoms): 31 to 49 s each on 8 vCPUs (AMD EPYC).", "ωB97M-V single point of a molecule in our DFT code, with a search for lower electronic states, 2 runs (10 to 13 atoms): 19 s each on one H200."]}